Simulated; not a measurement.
{"formula": "CdSe", "space_group": "P6_3mc", "property": "the thermal expansion, the Grüneisen parameter, and the volume and bulk modulus when warm", "method": {"name": "quasi-harmonic phonons, starting from the crystal as relaxed in r²SCAN+rVV10", "program": "The DFT code; the learned potential PET-OMAD; the learned potential PET-MAD; the learned potential PET-OMat", "settings": {"functional": "r2SCAN", "axes": true}, "run_in": "r²SCAN+rVV10", "by_quantity": ["bulk modulus: r²SCAN+rVV10, Reuss's bound at 300 K", "Grüneisen parameter: r²SCAN+rVV10, quasi-harmonic to first order, at 300 K", "heat capacity: r²SCAN+rVV10, quasi-harmonic to first order, at constant pressure, with the electrons' part, if any, at 300 K", "linear thermal expansion: r²SCAN+rVV10, quasi-harmonic to first order, at 300 K; a mean over directions", "mean linear thermal expansion: r²SCAN+rVV10, quasi-harmonic to first order; a mean over directions"], "in_general": "Phonons at a few wavevectors are calculated with the crystal pulled and pushed, after relaxing it in the chosen functional. Grüneisen's relation gives the expansion, at the volume of 0 K. Further anharmonicity and magnetic disorder are left out. For 50 simple crystals at 300 K, PBEsol and r²SCAN were typically 5–10% off measurement, and one time in ten a quarter off (Adachi, 2009; Corruccini and Gniewek, 1961; others). The DFT code gives the forces and stresses. Our own scripts take the compliance and the phonons by finite differences, and sum over the modes. Learned potentials, on structures that they relaxed, usually guide the choice of wavevectors and swelling.", "caveats": ["Learned potentials only chose its wavevectors and screened its stability.", "This first-order formula was chosen here over the full quasi-harmonic one because it matched measured expansions better, and this crystal may have been among those compared."]}, "caution": "Some of these results are doubtful; see the notes after them.", "structure": {"cell": {"a": 4.317, "c": 7.041}, "sites": [["Cd", "2b", "1/3", "2/3", 0], ["Se", "2b", "1/3", "2/3", 0.3759]], "relaxed_in": "r²SCAN+rVV10", "starting_structure": "a measured one from the Crystallography Open Database"}, "values": {"mean_linear_thermal_expansion_at_300_K_by_r²SCAN+rVV10_in_10⁻⁶/K": 3.2, "mean_linear_thermal_expansion_from_300_to_1000_K_by_r²SCAN+rVV10_in_10⁻⁶/K": 3.5, "mean_Grüneisen_parameter_at_300_K_by_r²SCAN+rVV10": 0.36, "thermal_pressure_coefficient_at_300_K_by_r²SCAN+rVV10_in_MPa/K": 0.51, "Reuss_bulk_modulus_at_300_K_by_r²SCAN+rVV10_in_GPa": "53.1 (and 53.9 at 0 K without vibrations)", "heat_capacity_at_constant_pressure_at_300_K_by_r²SCAN+rVV10_in_J/(K·mol_of_atoms)": 24.1, "volume_at_300_K_with_vibrations_by_r²SCAN+rVV10_in_Å³_per_atom": "28.52 (and 28.42 without them)", "mean_linear_thermal_expansion_at_300_K_in_the_full_quasi-harmonic_approximation_by_r²SCAN+rVV10_in_10⁻⁶/K": 3.3, "share_of_the_positive_part_of_the_expansion_at_300_K_that_modes_with_a_negative_Grüneisen_parameter_cancel_by_r²SCAN+rVV10_in_%": 65, "thermal_expansion_along_a_at_300_K_by_r²SCAN+rVV10_in_10⁻⁶/K": 3.5, "thermal_expansion_along_b_at_300_K_by_r²SCAN+rVV10_in_10⁻⁶/K": 3.5, "thermal_expansion_along_c_at_300_K_by_r²SCAN+rVV10_in_10⁻⁶/K": 2.6, "lowest_thermal_expansion_in_any_direction_at_300_K_by_r²SCAN+rVV10_in_10⁻⁶/K": 2.6, "highest_thermal_expansion_in_any_direction_at_300_K_by_r²SCAN+rVV10_in_10⁻⁶/K": 3.5}, "notes_on_the_results": {"notes": ["Thermal expansion, quasi-harmonic to first order, in the DFT code with r²SCAN+rVV10. The phonons are frozen waves at 14 special wavevectors, in supercells of up to 24 atoms, with the crystal pulled and pushed by up to 0.8%. As a check, a set that samples the zone more coarsely (8 special wavevectors, in supercells of up to 24 atoms) gives a mean coefficient of 3.4 × 10⁻⁶/K and a mean Grüneisen parameter of 0.39. Along an axis the two sets differ by up to 0.3. Both sets were chosen by the learned potentials PET-OMAD and PET-MAD, which give 4.8 and 8.4 × 10⁻⁶/K for the mean coefficient, on structures that the potentials relaxed and DFT didn't.", "At 300 K the mean linear coefficient is 3.2 × 10⁻⁶/K: 3.5 across c and 2.6 along c. The mean coefficient is 2.6 at 200 K, 3.4 at 400 K, 3.5 at 500 K, 3.6 at 700 K, 3.6 at 1000 K and 3.6 at 1300 K, and averages 3.5 from 300 to 1000 K. The modes and the stiffness are kept as at 0 K, so a real crystal's coefficient usually rises further when hot. At 100 K these wavevectors give 0.3, which may be far off, since they stand poorly for the lowest modes.", "At 300 K the coefficient is the mean Grüneisen parameter, 0.36, times the heat capacity, 1.40 J/(K cm³), over three times the bulk modulus, 53.3 GPa by Reuss's bound, all at the volume that zero-point motion gives at 0 K. The first two multiply to the thermal pressure coefficient, by which the pressure rises at fixed volume: 0.51 MPa/K. The full quasi-harmonic approximation, which lets the crystal soften as it swells and here, as a simplification, takes each frequency as a straight line in the strain, gives 3.3 × 10⁻⁶/K, and in insulators tends to overshoot.", "The lowest third of the modes, at 42 cm⁻¹ on average and with 70% of their kinetic energy on Cd, have a Grüneisen parameter of −1.94, and add −5.8 × 10⁻⁶/K to the mean coefficient. For the middle third (142 cm⁻¹, 53% on Cd) those are 1.42 and 4.1, and for the highest (186 cm⁻¹, 73% on Se) 1.72 and 4.9. In the coarser set of wavevectors the parameters differ from these by up to 0.12, and the frequencies by up to 1%.", "Modes with a negative Grüneisen parameter, which stiffen as the crystal swells, take 5.9 × 10⁻⁶/K from the mean coefficient, which is 65% of what the rest adds. In the coarser set that share is 62%. They lie at 40 cm⁻¹ on average, with 69% of their kinetic energy on Cd.", "If the cell were held, the thermal pressure would grow by 0.52 across c and 0.49 along c, in MPa/K. The compliances that turn that into strain, at the volume of 0 K, are S₁₁ + S₁₂ = 12.2, S₁₃ = −5.85 and S₃₃ = 17.7 per TPa.", "Zero-point motion changes the static crystal's volume by +0.30%, and warming to 300 K by a further +0.08%, which makes 28.52 Å³ per atom. That takes the bulk modulus from the static crystal's 53.9 GPa to 53.1. The heat capacity at 300 K is 24.1 J/(K·mol of atoms) at constant volume, and 24.1 at constant pressure.", "The calculated modes' frequencies follow, in cm⁻¹ at the volume of 0 K, with each one's Grüneisen parameter under an even pressure in brackets. At q = (0, 0, 1/6), which stands for 1.9% of the zone: 2 × 11 (−1.65), 30 (1.23), 2 × 32 (−3.50), 118 (0.77), 2 × 169 (1.78), 2 × 172 (1.93), 189 (1.57), 204 (1.25). At A, which stands for 0.9% of the zone: 4 × 27 (−2.39), 2 × 84 (1.07), 4 × 170 (1.86), 2 × 198 (1.33). At q = (1/6, 0, 1/6), which stands for 11.1% of the zone: 23 (−2.02), 25 (−1.50), 37 (−2.81), 50 (−0.94), 59 (1.11), 115 (1.03), 169 (1.90), 170 (1.83), 175 (1.93), 177 (1.67), 190 (1.68), 202 (1.22). At q = (1/6, 0, 1/2), which stands for 5.6% of the zone: 2 × 34 (−2.09), 2 × 43 (−0.84), 2 × 89 (1.16), 2 × 172 (1.89), 2 × 175 (1.87), 2 × 196 (1.32). At q = (1/3, 0, 1/6), which stands for 11.1% of the zone: 31 (−3.07), 36 (−1.84), 40 (−3.20), 57 (−1.03), 98 (1.00), 126 (1.22), 172 (1.70), 173 (1.73), 174 (1.89), 180 (1.95), 191 (1.67), 195 (1.47). At q = (1/3, 0, 1/2), which stands for 5.6% of the zone: 2 × 39 (−2.66), 2 × 42 (−1.97), 2 × 115 (1.10), 2 × 177 (1.93), 2 × 178 (1.83), 2 × 190 (1.45). At q = (1/2, 0, 1/6), which stands for 5.6% of the zone: 33 (−3.65), 40 (−3.81), 45 (−1.33), 52 (−1.55), 117 (0.82), 132 (1.27), 172 (1.42), 176 (1.91), 176 (1.90), 182 (1.95), 185 (1.56), 192 (1.83). At L, which stands for 2.8% of the zone: 2 × 38 (−3.24), 2 × 39 (−3.18), 2 × 130 (0.96), 2 × 179 (1.94), 2 × 179 (1.67), 2 × 184 (1.73). At q = (1/6, 1/6, 1/6), which stands for 11.1% of the zone: 33 (−2.02), 38 (−1.19), 46 (−1.91), 57 (−1.05), 86 (1.10), 120 (1.22), 171 (1.62), 171 (1.95), 177 (1.75), 180 (1.91), 191 (1.79), 197 (1.30). At q = (1/6, 1/6, 1/2), which stands for 5.6% of the zone: 2 × 42 (−1.69), 2 × 45 (−1.39), 2 × 105 (1.15), 2 × 175 (1.88), 2 × 179 (1.89), 2 × 192 (1.39). At q = (1/3, 1/6, 1/6), which stands for 22.2% of the zone: 42 (−1.68), 46 (−1.48), 50 (−1.82), 55 (−1.30), 111 (1.04), 129 (1.27), 168 (1.47), 175 (1.89), 180 (1.75), 184 (1.79), 188 (1.79), 193 (1.75). At q = (1/3, 1/6, 1/2), which stands for 11.1% of the zone: 2 × 36 (−3.47), 2 × 51 (−1.42), 2 × 125 (1.04), 2 × 175 (1.77), 2 × 181 (1.77), 2 × 188 (1.75). At q = (1/3, 1/3, 1/6), which stands for 3.7% of the zone: 2 × 49 (−1.52), 56 (−1.00), 58 (−1.30), 2 × 122 (1.23), 2 × 170 (1.50), 2 × 184 (1.88), 187 (1.83), 195 (1.83). At H, which stands for 1.9% of the zone: 2 × 33 (−4.39), 2 × 58 (−1.03), 2 × 129 (1.05), 2 × 173 (1.61), 2 × 178 (1.89), 2 × 191 (1.83). Here q is in the reciprocal axes of the conventional cell.", "In DFT the crystal is stable at the wavevectors that were calculated, near the volume that zero-point motion gives it, and hasn't been tested elsewhere. It is stable throughout the zone in the learned potentials PET-OMAD, PET-MAD and PET-OMat, on structures that the potentials relaxed and DFT didn't. Left out are defects, melting and other changes of phase, and any anharmonicity beyond the modes' shift with strain."], "on_the_method": {"caveats": ["The modes and the stiffness are kept as at 0 K, so a real crystal's coefficient usually rises further when hot. At 100 K these wavevectors give 0.3, which may be far off, since they stand poorly for the lowest modes."]}}, "run_times": {"this_calculation": ["The learned potential PET-OMAD, relaxation, and quasi-harmonic phonons in supercells (4-atom unit cell): 99 s on 4 vCPUs (AMD EPYC).", "The learned potential PET-MAD, relaxation, and quasi-harmonic phonons in supercells (4-atom unit cell): 2.4 min on 4 vCPUs (AMD EPYC).", "The learned potential PET-OMat, relaxation, and quasi-harmonic phonons in supercells (4-atom unit cell): 1.7 min on 4 vCPUs (AMD EPYC).", "r²SCAN+rVV10 single point, 52 runs: from 12 s (4 atoms, 245 k-points) to 5.8 min (8 atoms, 112 k-points) on 4 vCPUs (Intel Xeon), summing to 1.7 h.", "r²SCAN+rVV10 single point, 292 runs (24 atoms): from 87 s (30 k-points) to 11 min (48 k-points) on 16 vCPUs (Intel Xeon), summing to 17 h.", "Together these used 282 vCPU-hours."]}}